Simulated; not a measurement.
{"formula": "SrCuNpSe4", "space_group": "P2_1/m", "property": "Bader charges", "method": {"name": "r²SCAN, with Bader's analysis of the density", "program": "our DFT code", "known_error": "In our tests on over 100 crystals, our DFT code's and VASP's mean charges of an element differed by 0.01 e in the median, and by about 0.3 e at most, in perchlorates, where our DFT code's match a calculation with all the electrons."}, "notes": ["Sites are numbered by element in the order of the structure's list, and are given only where an element's atoms differ by 0.05 e or more.", "A Bader charge is not an oxidation state: in a salt it's usually smaller, and in an alloy it also counts how the atoms share the space.", "Our own script averages the atoms' charges, and gives any maximum of the density on a bond between two like atoms of a non-metal or metalloid to those atoms.", "Electrons between the atoms, as in an electride, count as an atom's unless the density has a maximum there.", "The values leave out spin–orbit coupling.", "The remaining notes are on the crystal's structure and ground state.", "A partly filled 5f shell has several states in r²SCAN, and a calculation can end in one that is up to 0.1 eV per atom above the lowest, with another gap and another ranking of the magnetic orders.", "The ground state's moments on neptunium are the spins alone, without the orbital moments that spin–orbit coupling brings. The real moments on neptunium, and their order, may be quite different, or they may vanish.", "r²SCAN puts the filled 5f levels of neptunium too high and the empty ones too low, which can close a gap, and then makes its magnetic order unreliable.", "r²SCAN can give a metal moments that are too large, or that the real one lacks, and can choose the wrong order."], "caution": "The crystal's structure or ground state is in some doubt; see the notes after the results.", "values": {"mean_charges_e": {"Sr": 1.53, "Cu": 0.36, "Np": 1.84, "Se": -0.93}, "charges_of_unlike_sites_e": {"Se1": -1.03, "Se2": -1.13, "Se3": -0.78}, "mean_basin_volumes_Å3": {"Sr": 19.2, "Cu": 13.4, "Np": 20.9, "Se": 29.8}}, "structure": {"cell": {"a": 7.213, "b": 5.771, "c": 8.681, "beta": 106.97}, "sites": [["Sr", "2e", 0.2325, 0.25, 0.435], ["Cu", "2e", 0.7538, 0.25, 0.814], ["Np", "2e", 0.2272, 0.25, 0.9348], ["Se", "2e", 0.9194, 0.25, 0.093], ["Se", "2e", 0.9354, 0.25, 0.6279], ["Se", "4f", 0.4848, 0.5101, 0.7658]], "relaxed_in": "r²SCAN", "starting_structure": "a calculated one from the Alexandria database"}, "ground_state": {"method": "r²SCAN", "program": "our DFT code", "energy_above_hull_meV_per_atom": 21, "magnetic_order": "ferromagnetic", "kind_of_order_is_decided_in_this_method": false}, "notes_on_the_results": {"notes": ["The remaining notes are on the crystal's structure and ground state.", "The magnetic order is undecided, since an order that lay near or below parallel spins in rougher runs has no final run on this structure.", "A distortion to a lower symmetry strains the crystal by up to 0.3% and shifts atoms by up to 0.03 Å, which is averaged out in the structure that is given."]}, "run_times": {"this_property": ["Our DFT code, r²SCAN single point with Bader charges (28 atoms, 140 k-points, spin-polarised): 36 min on 32 vCPUs (Intel Xeon)."]}}